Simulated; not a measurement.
{"formula": "Ag2InGaTe2Se2", "space_group": "C2", "property": "point defect", "of": {"defect": "Te vacancy"}, "method": {"name": "r²SCAN+rVV10 supercell at one k-point, searched from several starting structures in PBEsol, corrected for its size, and set against HSE06's band edges", "program": "VASP 6.6.1, with our DFT code for the band edges and the permittivity, and pydefect 0.10.1 for the correction", "known_error": "Seven anion vacancies' levels were 0.6 eV from measured ones on average; formation energies were 0.5 eV off for Schottky and Frenkel pairs, nearly all in halides, and a like calculation of neutral oxygen vacancies was 0.8 eV off."}, "notes": ["The remaining notes are on the crystal's structure and ground state.", "r²SCAN+rVV10 puts Cu's and Ag's filled d levels too high, so such a compound's gap is typically 0.6 to 1.1 eV too narrow, and can close.", "With spin–orbit coupling a gap in r²SCAN+rVV10 is usually too narrow, so it needn't be nearer the real one than the gap without."], "caution": "Some of these results are doubtful; see the notes after them.", "values": {"host_band_gap_eV": 1.15, "stable_charges": [2, 0], "further_charges_may_be_stable": true, "transition_levels": [{"charges": "+2/0", "above_valence_band_eV": 0.27, "below_conduction_band_eV": 0.88}], "formation_energy_with_fermi_level_at_valence_band_top_eV": {"+2": 1.35, "+1": 2.15, "0": 1.89}, "formation_energy_with_fermi_level_in_mid_gap_eV": 1.89, "growth_for_these_energies": {"favours_the_defect": "most", "chemical_potentials_from_elements_at_0_K_eV": {"Te": -0.27}, "in_equilibrium_with": ["the phases into which the crystal would decompose, in its place", "elemental Ag", "solid AgGaSe₂ from the Materials Project", "solid AgInTe₂ from the Materials Project", "solid Ga₂Se₃ from the Materials Project", "solid InGaSe₃ from the Materials Project"]}, "opposite_growth": {"chemical_potentials_from_elements_at_0_K_eV": {"Te": 0.0}, "in_equilibrium_with": ["the phases into which the crystal would decompose, in its place", "elemental Te"], "adds_to_formation_energy_eV": 0.27}}, "structure": {"cell": {"a": 8.83, "b": 11.851, "c": 6.151, "beta": 134.28}, "sites": [["Ag", "2a", 0, 0, 0], ["Ag", "2b", 0, 0.7795, 0.5], ["In", "2a", 0, 0.5123, 0], ["Ga", "2b", 0, 0.2735, 0.5], ["Te", "4c", 0.2356, 0.1477, 0.4864], ["Se", "4c", 0.225, 0.3864, 0.9617]], "relaxed_in": "r²SCAN+rVV10", "starting_structure": "a calculated one from the Materials Project"}, "ground_state": {"method": "r²SCAN+rVV10", "program": "our DFT code", "energy_above_hull_meV_per_atom": 24, "magnetic_order": "none"}, "notes_on_the_results": {"notes": ["Charges from +2 to 0 were calculated, in a supercell of 48 atoms whose images lie 11.6 Å apart. There, at one mean-value k-point, away from Γ, VASP relaxed eight defect structures with PBEsol, and then, with r²SCAN+rVV10, the best at each charge that the defect held. A relaxation stops, often at its first step in the second functional, once it is predicted to gain under 4 meV more in the first or 8 meV in the second, and that gain is counted. One that runs out of steps may have up to 50 meV left. The size correction (after Kumagai and Oba) uses a static permittivity taken as 11.3 to 11.8 by axis. In our DFT code's perturbation theory with r²SCAN a polar vibration is too near zero in frequency to fix the permittivity, and that vibration is taken as real and very soft.", "Aligned by the mean electrostatic potential, HSE06's valence-band top lies 0.31 eV below r²SCAN+rVV10's, and its conduction-band bottom 0.22 eV above r²SCAN+rVV10's, whose gap is 0.63 eV with the supercell's settings. These values leave out spin–orbit coupling, which narrows the ground state's gap by 0.14 eV. Unless it is said below, a deep level stays put while those edges move, so its depth changes by that edge's shift.", "The level (+2/0) takes more than one electron at once (negative U), and there the charge +1 lies 0.53 eV higher.", "At a charge of +2, its nearest Ga (at first 2.61 Å away) moves about 0.65 Å outwards, its 2 nearest Ag (at first 2.76 Å away) move about 0.6 Å outwards, and its nearest In (at first 2.78 Å away) moves about 0.75 Å outwards. At a charge of 0, one Ag atom nearby moves 1.3 Å towards the site, and then has 1 Se at 2.68 Å, 1 Ag at 2.79 Å, 1 In at 2.82 Å and 1 Te at 2.95 Å, while one other Ag atom moves 0.7 Å towards the site.", "These energies put the crystal 24 meV per atom above its competing phases of other formulas, which is within the functional's error, so it is taken as level with them, which narrows the chemical potentials' range or fixes them.", "No run was made at a negative charge, since the search stops where PBEsol shows no level of the defect's own for more electrons, so such a state isn't ruled out. That near the valence-band top, and at so high a charge, (+2/0) may not lie in the gap at all, given the error of the correction for the cell's size. Not every starting structure settled in the search for a distortion that traps an electron at a charge of +2, so a lower state at a charge of +1 may have been missed.", "These further numbers aren't settled. At a charge of +1 the search for a trapped electron found one that is bound by 0.51 eV, but its level reached the gap's other edge, where this method can't follow it. The distortion that traps the electron costs 0.54 eV, so that its light would peak at 0.10 eV.", "The level (+2/0) lies inside r²SCAN's own valence band, and would leave the gap if it moved with that edge to HSE06's. Only the nearest neighbours are listed, so longer bonds may be left out."]}, "run_times": {"this_property": ["Our DFT code, r²SCAN single point, 2 runs (8 atoms): 18 s (45 k-points) and 33 s (180 k-points) on 4 vCPUs (Intel Xeon).", "Our DFT code, r²SCAN single point with band energies (8 atoms, 96 k-points, bands at 171 k-points): 15 s on 16 vCPUs (AMD EPYC).", "Our DFT code, r²SCAN single point with band energies, 2 runs (8 atoms): 10 s (75 k-points, bands at 4 k-points) and 40 s (96 k-points, bands at 5 k-points) on 4 vCPUs.", "Our DFT code, HSE06 single point with band energies (8 atoms, 75 k-points, bands at 3 k-points): 2.8 min on 16 vCPUs (Intel Xeon).", "Our DFT code, HSE06 single point (8 atoms, 75 k-points): 2.0 min on 16 vCPUs (Intel Xeon).", "Our DFT code, r²SCAN DFPT Γ-point phonons, permittivity and Born charges with their ground state (8 atoms, 180 k-points, further k-points of its own for the field's response): 4.3 min on 16 vCPUs (AMD EPYC).", "pydefect, finite-size charge corrections, 11 runs: 2 s each on 4 vCPUs, summing to 22 s.", "Its runs, timed or not, include those on the perfect crystal, and any on an element, but not those behind its hull of competing phases."]}}